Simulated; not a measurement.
{"formula": "Cu3SbS4", "space_group": "Pmn2_1", "property": "point defect", "of": {"defect": "Sb on S's site", "site": ["S", "2a", 0, 0.1802, 0.6356]}, "method": {"name": "HSE06 supercell at one k-point, with the atoms held where r²SCAN left them after a search in PBEsol, and corrected for its size", "program": "VASP 6.6.1, with our DFT code for the band gap and the permittivities, and pydefect 0.10.1 for the correction", "known_error": "This sort of defect wasn't checked systematically, but donors' levels deeper than 0.1 eV were 0.3 eV from measured ones on average, and anion vacancies' 0.5 eV; those tests had no host whose gap r²SCAN closes."}, "notes": ["Only the nearest neighbours are listed, so longer bonds may be left out.", "The values leave out spin–orbit coupling.", "The remaining notes are on the crystal's structure and ground state.", "A real form can lie above another if it is made at high pressure or temperature. DFT can also misrank two forms, as r²SCAN puts rutile above anatase, and hcp Co above bcc.", "r²SCAN puts Cu's and Ag's filled d levels too high, so such a compound's gap is typically 0.6 to 1.1 eV too narrow, and can close."], "caution": "Some of these results are doubtful; see the notes after them.", "structure": {"cell": {"a": 7.551, "b": 6.544, "c": 6.266}, "sites": [["Cu", "2a", 0, 0.1664, 0], ["Cu", "4b", 0.2514, 0.3316, 0.499], ["Sb", "2a", 0, 0.8333, 0.5026], ["S", "2a", 0, 0.1802, 0.6356], ["S", "2a", 0, 0.8324, 0.1145], ["S", "4b", 0.2388, 0.3428, 0.1352]], "relaxed_in": "r²SCAN", "starting_structure": "a calculated one from the Materials Project"}, "values": {"host_band_gap_eV": 0.47}, "ground_state": {"method": "r²SCAN", "program": "our DFT code", "energy_above_hull_meV_per_atom": 21, "magnetic_order": "none"}, "notes_on_the_results": {"notes": ["Charges from +1 to −1 were calculated, in a supercell of 64 atoms whose images lie 11.8 Å apart. There, at one mean-value k-point, away from Γ, VASP relaxed ten defect structures with PBEsol, and then, with r²SCAN, the best at each charge that the defect held. A relaxation stops, often at its first step in the second functional, once it is predicted to gain under 4 meV more in the first or 8 meV in the second, and that gain is counted. One that runs out of steps may have up to 50 meV left. The size correction (after Kumagai and Oba) uses a static permittivity of 19 to 26 by axis, from our DFT code's perturbation theory with r²SCAN. That functional gives this crystal next to no gap, so the permittivity is a rough one, from a coarse k-mesh that avoids the points of high symmetry. Of three sites it is on the one that is lowest at a charge of −1, by 0.09 and 0.16 eV in PBEsol. Its other charges were started only there, and on another site its levels may differ.", "VASP then ran HSE06 on three of the defect's structures and on the perfect cell, with the atoms held. Those are the states that were stable in r²SCAN or might become so, and the hybrid hasn't tested any other charge. The valence-band top is the perfect cell's highest level, moved by r²SCAN's step from its k-point to the true top, and the gap of 0.5 eV is HSE06's by our DFT code.", "A carrier that is widely spread in r²SCAN isn't shown to be localised in the hybrid. In so small a cell its exchange with itself and the size correction then make its level too deep, so that isn't settled.", "As the Fermi level rises through the gap, the defect's charge goes from +1 to 0. (+1/0) isn't settled, and came out 0.05 eV above the valence-band top and 0.43 eV below the conduction-band bottom. No negative state was found to be stable in the gap.", "Counting from the valence-band top, the study from r²SCAN's energies, in the same gap, has (+1/0) not settled.", "At a charge of 0, with one unpaired electron and 33% of the atoms' spin on one Sb, it has 3 Cu at 2.50 to 2.57 Å and 1 Sb at 2.77 Å, where S had 3 Cu at 2.30 Å and 1 Sb at 2.42 Å, and lies 0.4 Å off the site. At a charge of +1, it has 3 Cu at 2.46 to 2.56 Å and 1 Sb at 2.75 Å, where S had 3 Cu at 2.30 Å and 1 Sb at 2.42 Å, and lies 0.3 Å off the site.", "At a charge of 0, HSE06 leaves a force of 1.0 eV/Å, net of any in the perfect cell, on an atom, so that state might gain up to some tenths of an eV by relaxing.", "Not every starting structure settled in the search for a distortion that traps an electron at a charge of +1, so a lower state at a charge of 0 may have been missed.", "In r²SCAN the crystal's bands meet or nearly do, so its step to the valence-band top is rough.", "The remaining notes are on the crystal's structure and ground state.", "Another structure of this formula, a measured one (COD 9011133) in space group I-42m, lies 7 meV per atom below the crystal."]}, "run_times": {"this_property": ["Our DFT code, r²SCAN single point (16 atoms, 36 k-points): 13 s on 4 vCPUs (AMD EPYC).", "Our DFT code, HSE06 single point with band energies, 2 runs (16 atoms, 54 k-points, bands at 4 k-points): 3.1 to 3.6 min each on 16 vCPUs (AMD EPYC).", "Our DFT code, HSE06 single point (16 atoms, 54 k-points): 1.7 min on 16 vCPUs (AMD EPYC).", "Our DFT code, r²SCAN single point with band energies (16 atoms, 64 k-points, bands at 4 k-points): 17 s on 4 vCPUs (AMD EPYC).", "Our DFT code, r²SCAN DFPT permittivity and Born charges with their ground state (16 atoms, 36 k-points): 4.6 min on 16 vCPUs (AMD EPYC).", "Our DFT code, r²SCAN DFPT Γ-point phonons with their ground state (16 atoms, 36 k-points): 47 min on 16 vCPUs (AMD EPYC).", "pydefect, finite-size charge corrections, 12 runs: 2 to 3 s each on 4 vCPUs (AMD EPYC), summing to 29 s.", "Its runs, timed or not, include those on the perfect crystal, and the semilocal search for the defect's structures."]}}